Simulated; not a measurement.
{"formula": "Ti5Ir6Cu", "space_group": "Immm", "property": "plasma frequency and Fermi velocity", "method": {"name": "r²SCAN", "program": "The DFT code and BoltzTraP2 26.3.1", "known_error": "In our tests on 28 metals, its plasma frequencies missed the measured ones by 13% in the median and were mostly too high, most of all in the magnets Fe and FeSn, at 1.7 and 2.6 times the measured."}, "notes": ["BoltzTraP2 interpolated the bands from 4063 irreducible k-points. The sums over the Fermi surface are at 300 K, without spin–orbit coupling. The plasma frequency is Drude's, unscreened. All electrons are taken to have one mean free path λ, which isn't calculated. Correlations that make electrons heavier are left out."], "structure": {"cell": {"a": 4.135, "b": 6.846, "c": 12.363}, "sites": [["Ti", "2a", 0, 0, 0], ["Ti", "4i", 0, 0, 0.3521], ["Ti", "4j", 0.5, 0, 0.1769], ["Ir", "4h", 0, 0.2701, 0.5], ["Ir", "8l", 0, 0.2391, 0.1685], ["Cu", "2d", 0.5, 0, 0.5]], "relaxed_in": "r²SCAN", "starting_structure": "a calculated one from the Alexandria database"}, "values": {"plasma_frequency_eV": 3.96, "rms_fermi_velocity_1e5_m_per_s": 4.0, "resistivity_times_mean_free_path_1e-16_ohm_m2": 14.0, "lowest_plasma_frequency_eV": 2.09, "highest_plasma_frequency_eV": 6.17, "resistivity_times_mean_free_path_along_best_axis_1e-16_ohm_m2": 5.68, "resistivity_times_mean_free_path_along_worst_axis_1e-16_ohm_m2": 52.1}, "ground_state": {"method": "r²SCAN", "program": "dft", "energy_above_hull_meV_per_atom": 19, "magnetic_order": "none"}, "notes_on_the_results": {"notes": ["The plasma frequency is 6.17 eV along b, 2.14 along c and 2.09 along a, with a root mean square of 3.96. On their own k-mesh, these sums have 0.55 states per eV and atom at the Fermi level.", "The resistivity times λ is 5.68 × 10⁻¹⁶ Ω m² along b, 51.3 along c and 52.1 along a, with a harmonic mean of 14.0."]}, "run_times": {"this_property": ["r²SCAN single point with band energies, 14 runs (12 atoms, 240 k-points): from 13 s (bands at 93 k-points) to 52 s (bands at 813 k-points) on 16 vCPUs, summing to 6.5 min.", "BoltzTraP2, band interpolation and Boltzmann transport, 4 runs (12 atoms, 8 bands): from 3 s (93 irreducible k-points) to 12 s (1,319 irreducible k-points) on 4 vCPUs (AMD EPYC), summing to 24 s.", "BoltzTraP2, band interpolation and Boltzmann transport (12 atoms, 8 bands, 4,063 irreducible k-points): 48 s on 32 vCPUs (AMD EPYC).", "Together these used 2.2 vCPU-hours."]}}